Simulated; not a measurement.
{"formula": "Sr10Fe5WMo4O30", "space_group": "P-1", "property": "refractive index and optical absorption", "method": {"name": "r²SCAN+U by independent particles, moved to HSE06's gap, without excitons, local fields, phonons or spin–orbit coupling", "program": "dft", "known_error": "We have no test on magnets, and in our tests on 54 other crystals with direct gaps over 1.2 eV, it missed the refractive index measured below the gap by 3% on average."}, "notes": ["In a magnet one shift for all transitions is crude, and those within an ion's own shell, which colour many such crystals, are missing. If p, d or f levels of W form a band edge, spin–orbit coupling mixes them, which can brighten a weak or forbidden transition, though not one that parity forbids, and can shrink the spread between polarisations.", "Spin–orbit coupling, which is left out, may change the gap and this spectrum.", "The onsets share the error of HSE06's gap. In our tests on 44 magnetic insulators of 3d metals, HSE06 missed the measured gap, mostly an edge of absorption, by 0.7 eV on average, and was usually too wide.", "The remaining notes are on the crystal's structure and ground state.", "The crystal's structure is within 0.1 Å of space group C2/m.", "The gap in r²SCAN+U may be too narrow, but a U on Mo or W can also open a gap in a crystal that is really a metal.", "r²SCAN+U can choose the wrong magnetic order, or give one to a crystal that really has none."], "caution": "Some of these results are doubtful; see the notes after them.", "structure": {"cell": {"a": 5.556, "b": 8.025, "c": 14.714, "alpha": 105.81, "beta": 100.77, "gamma": 89.93}, "sites": [["Sr", "2i", 0.0939, 0.348, 0.2021], ["Sr", "2i", 0.0947, 0.8546, 0.2025], ["Sr", "2i", 0.3038, 0.5507, 0.5999], ["Sr", "2i", 0.3046, 0.0493, 0.6004], ["Sr", "2i", 0.4996, 0.7543, 0.9998], ["Fe", "1a", 0, 0, 0], ["Fe", "2i", 0.205, 0.2008, 0.4013], ["Fe", "2i", 0.4006, 0.399, 0.7982], ["W", "1c", 0, 0.5, 0], ["Mo", "2i", 0.195, 0.6999, 0.3998], ["Mo", "2i", 0.4052, 0.9001, 0.8004], ["O", "2i", 0.0504, 0.7579, 0.5104], ["O", "2i", 0.0003, 0.7355, 0.9977], ["O", "2i", 0.0907, 0.8562, 0.7146], ["O", "2i", 0.1356, 0.3439, 0.6853], ["O", "2i", 0.1909, 0.4522, 0.4019], ["O", "2i", 0.1483, 0.4405, 0.8881], ["O", "2i", 0.2463, 0.9596, 0.9131], ["O", "2i", 0.1924, 0.9483, 0.3986], ["O", "2i", 0.3216, 0.5423, 0.0815], ["O", "2i", 0.2825, 0.0595, 0.1208], ["O", "2i", 0.404, 0.6508, 0.8028], ["O", "2i", 0.3404, 0.6413, 0.2875], ["O", "2i", 0.4366, 0.1607, 0.3151], ["O", "2i", 0.4063, 0.1499, 0.799], ["O", "2i", 0.4707, 0.258, 0.5184]], "relaxed_in": "r²SCAN+U (U = 2.5 eV on Fe, 3 eV on W and 2.7 eV on Mo)", "starting_structure": "a calculated one from the Materials Project"}, "values": {"refractive_index_at_long_wavelengths": 2.62, "electronic_permittivity": 6.86, "refractive_index_at_589_nm": 1.94, "refractive_index_at_589_nm_by_polarisation": {"along b": 1.61, "at 38° from a": 2.03, "at 31° from c": 2.13}, "birefringence_at_long_wavelengths": 0.315, "birefringence_at_589_nm": 0.518, "abbe_number": null, "onset_of_direct_absorption_at_1_per_μm_eV": 1.08, "onset_above_band_gap_eV": 0.46, "onset_of_direct_absorption_at_10_per_μm_eV": 1.14, "direct_absorption_at_589_nm_per_μm": 2.6, "efficiency_of_an_ideal_solar_cell_0.5_μm_thick_by_direct_absorption_percent": 14.0}, "ground_state": {"method": "r²SCAN+U", "program": "dft", "energy_above_hull_meV_per_atom": 1, "magnetic_order": "antiferromagnetic"}, "notes_on_the_results": {"notes": ["Every transition is moved up by 0.20 eV, which makes the least direct gap 0.65 eV, as in HSE06. The band gap in HSE06 is 0.62 eV, and without phonons nothing is absorbed between the two. The calculated cell, of 100 atoms, is nearly 10 copies of a smaller one, whose bands it folds together, so the least direct gap here may be an indirect gap of that smaller cell.", "The transition across r²SCAN+U's least direct gap is forbidden or nearly so: its Kane energy 2|p|²/m is under 0.01 eV. The first transition at that point whose mean Kane energy is 1 eV or more lies 0.75 eV higher.", "Direct absorption that is under 1 per μm, but can still matter in a thick piece, begins at the least direct gap of 0.65 eV.", "Some polarisation reaches 1 per μm at 1.06 eV, and at 1.42 eV all of them do, a spread of 0.35 eV. The first polarisation lies at 45° from a and the last at 40° from c, 87° apart.", "Up to 8 eV, the mean ε₂, smoothed by 0.1 eV, has peaks of 6.7 at 1.5 eV and 4.8 at 5.1 eV.", "Light of 589 nm lies above the direct gap, so the index there is the real part of a complex one, which we haven't tested and which can change fast with the wavelength. The mean index rises by 0.5804 from 656 to 486 nm, for an Abbe number of 1.6, which doesn't count, since the crystal absorbs at or near those wavelengths.", "Sunlight (AM1.5G) offers 61.6 mA/cm² above the band gap of 0.62 eV, of which a film 500 nm thick on a mirror, with no reflection at its front, absorbs 44.7. With only the radiative loss of a perfect absorber with that gap, a film's efficiency would be 14.0%.", "Where absorption is strong near so narrow a direct gap, a small error in that gap changes the index greatly, even at long wavelengths. So the index, the permittivity and any birefringence may be far off.", "HSE06 can hold up moments and open a false gap in a compound of a 4d or 5d metal that is really a metal, as many ruthenates and molybdates are."]}, "run_times": {"this_property": ["HSE06 single point with band energies, 2 runs (100 atoms, 6 k-points, bands at 3 k-points, spin-polarised): 5.1 to 8.3 min each on 32 vCPUs (Intel Xeon).", "PBEsol+U single point, 2 runs (100 atoms, 6 k-points, spin-polarised): 24 to 43 s each on 16 vCPUs.", "PBEsol+U search for the lowest filling of the orbitals (100 atoms, 6 k-points, spin-polarised, light settings): 27 min on 32 vCPUs (Intel Xeon).", "r²SCAN+U single point with independent-particle optics (100 atoms, 40 k-points, 20-point k-mesh for the optics, 904 bands, k·p interpolation between the k-points, spin-polarised): 9.5 min on 16 vCPUs (AMD EPYC).", "r²SCAN+U single point with independent-particle optics (100 atoms, 40 k-points, 1 k-point for the optics, 312 empty bands, spin-polarised): 35 min on 32 vCPUs (Intel Xeon).", "Together these used 43 vCPU-hours."]}}